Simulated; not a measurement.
{"title": "SnH₄(g) → SnH₃* + H*, at the two atoms of one dimer (bare Ge and bare Sn) on Ge(001)-2×1", "sort": "dissociative adsorption", "process": "epitaxy on Ge from the vapour, or its doping, pretreatment or contamination", "equation": "SnH₄(g) → SnH₃* + H*", "surface": "Ge(001)-2×1: rows of dimers, eight to a cell. It is clean. The site is the two atoms of one dimer (Ge and Sn), which are bare. In the equation, * marks a group on the surface.", "molecules": ["stannane"], "series": [{"series": "dissociative adsorption, as the site's atoms change (reaction: SnH₄(g) → SnH₃* + H*; crystal: Ge; face: (001)-2×1; cover of the other sites: none; site: the two atoms of one dimer)", "what_changes": "the site's atoms", "here": "at the two atoms of one dimer (bare Ge and bare Sn)"}, {"series": "dissociative adsorption, as the reaction changes (crystal: Ge; face: (001)-2×1; cover of the other sites: none; at the two atoms of one dimer (bare Ge and bare Sn))", "what_changes": "the reaction", "here": "SnH₄(g) → SnH₃* + H*"}, {"series": "dissociative adsorption, as the cover of the other sites changes (reaction: SnH₄(g) → SnH₃* + H*; crystal: Ge; face: (001)-2×1; at the two atoms of one dimer (bare Ge and bare Sn))", "what_changes": "the cover of the other sites", "here": "none"}, {"series": "dissociative adsorption, as the site changes (reaction: SnH₄(g) → SnH₃* + H*; crystal: Ge; face: (001)-2×1; cover of the other sites: none; site's atoms: Ge and Sn)", "what_changes": "the site", "here": "at the two atoms of one dimer (bare Ge and bare Sn)"}], "method": {"slab": "The slab has 7 atomic layers, and was built at the bulk's r²SCAN+rVV10 lattice constants. Its lowest two layers are held, as is the underside's ending of H. The top's reconstruction and cover were chosen, and weren't tested against others. For this record DFT relaxed all but the 64 held atoms of the slab's 144 (SnGe₁₁₁H₃₂), in a periodic cell of 16.00 by 16.00 Å at 90° (2.56 nm²) that is 25 Å high.", "dft": "Plane-wave PAW DFT in our DFT code, with a cutoff of 510 eV (around which the plane waves fade out), the single k-point (0.25, 0.25), Gaussian smearing of 0.02 eV and a dipole correction. Each gas is one molecule in a box, at the same cutoff. Structures were converged on r²SCAN+rVV10's own forces, to 0.03 eV/Å unless a doubt says otherwise, by our optimiser, in which a learned potential only chooses the next point. Each energy is then a single point with a search for lower electronic states, magnetic ones included. The values in HSE06-D3(BJ), rev-vdW-DF2 and RPBE are such single points on r²SCAN+rVV10's structures, and not those methods' own minima or saddles. RPBE has no dispersion term, so can put a state that dispersion binds, as it does a large adsorbed molecule, far too high.", "search": "Paths were searched with the potential PET-MAD (PET-MAD-S 1.6, learned from r²SCAN without spin), with D3(BJ) added. From 2 choices of reacting atoms it relaxed 213 poses with the bonds half made, tried to climb from 25 of them to saddles, and drove the bonds from 52 other starts, and found 46 paths, repeats included. The choices were of these sorts: SnH₃ goes to the Ge atom and H to the Sn atom; SnH₃ goes to the Sn atom and H to the Ge atom. Some of those tries were on this slab with its other bare atoms of group IV capped by H, since the potential can let them catch the fragments. A saddle from there was only a first guess on the bare slab. 2 of the lowest paths were then tried in DFT. The record gives one that runs downhill from the gas if there is one, and otherwise the lowest, preferring those without side reactions. Each saddle has a negative curvature in DFT, and was followed down on both sides. A lower path, or another reaction altogether, may exist. Any barrier between the gas and the path's start wasn't searched for in DFT.", "zero_point_terms": "They are harmonic, from the vibrations of 11 atoms at and around the reacting bonds, with all the others held. Each is for r²SCAN+rVV10's own states, and needn't suit a method whose value is between others.", "warnings": "The optimiser's points go through the program's interface for dynamics, which can warn of a trajectory's energy whenever the search jumps to an unrelated structure. A real change of electronic state at a given structure shows against its single point, and is then listed as a doubt."}, "known_errors": ["This sort of step missed our check against measurements. Against 3 measured activation energies of hydrides' and HCl's sticking on Si(001) and Ge(001), with zero-point terms added and the lowest of our mechanisms for each, r²SCAN+rVV10 was off by 0.33 eV on average (98% of their mean size), and too low in each. On the same structures the error was 0.26 eV (77%) in HSE06-D3(BJ), 0.21 eV (62%) in rev-vdW-DF2, 0.19 eV (57%) in RPBE. An apparent activation energy of sticking is only a rough measure of the saddle's energy from the gas.", "In 94 random steps of this kind, a second search with two to four times the tries found a path more than 0.1 eV lower, or one with no barrier, in 6, where barriers averaged 1.0 eV. Six slower ones hadn't ended, and neither search can find a mechanism that wasn't among its routes.", "On our structures, mostly of non-metals, VASP's single points repeated 133 of r²SCAN+rVV10's barriers to 0.008 eV on average (1% of their mean size), and 159 reaction energies to 0.012 eV (1%). A finer k-mesh moved such values by under 0.01 eV on average (under 1%), and by 0.17 eV at most.", "Energies are electronic ones, extrapolated to no smearing, with no zero-point, thermal or entropy terms and no spin–orbit coupling. They hold for this slab and coverage, and the slab's size wasn't varied for this case."], "doubts": ["Some of these results are doubtful; see the notes after them."], "reacting_bonds": {"site_and_mechanism": "SnH₃ goes to the Sn atom and H to the Ge atom", "bonds_to_break": ["Sn145–H146"]}, "outcome": "One saddle was found on the path.", "values": [{"quantity": "barrier", "definition": "The energy of the saddle less that of the adsorbed complex. The path itself starts 0.03 eV above the latter, and no barrier between those two was calculated.", "eV": {"r²SCAN+rVV10": 0.19, "HSE06-D3(BJ)": 0.22, "rev-vdW-DF2": 0.22, "RPBE": 0.18}, "agreement": "The slab's 3 methods with dispersion span 0.03 eV, or 16% of r²SCAN+rVV10's value.", "zero_point_term_to_add_eV": {"r²SCAN+rVV10": -0.02}}, {"quantity": "saddle's energy from the gas", "definition": "The energy of the saddle less that of the reactants apart. It's negative where the saddle lies below the gas's level.", "eV": {"r²SCAN+rVV10": -0.4, "HSE06-D3(BJ)": -0.46, "rev-vdW-DF2": -0.22, "RPBE": 0.21}, "agreement": "The slab's 3 methods with dispersion agree on the sign, and span 0.24 eV, or 60% of r²SCAN+rVV10's value. RPBE, without dispersion, has the opposite sign to r²SCAN+rVV10.", "zero_point_term_to_add_eV": {"r²SCAN+rVV10": 0.01}}, {"quantity": "reverse barrier, with further reactions", "definition": "The energy of the saddle less that of the path's end. It isn't that of the equation as written, since other bonds have changed too (in the path's end, Ge11–Sn145 formed).", "eV": null, "withheld_because": ["The path's end isn't the equation's product, since Sn145–Sn12 parted again as it relaxed."]}, {"quantity": "largest rise", "definition": "Each method's own largest rise from one state to a later one, between the reactants and the products, among the states that it calculated. In r²SCAN+rVV10 it's from the adsorbed complex to the saddle.", "eV": {"r²SCAN+rVV10": 0.19, "HSE06-D3(BJ)": 0.22, "rev-vdW-DF2": 0.22, "RPBE": 0.21}, "agreement": "The slab's 3 methods with dispersion span 0.03 eV, or 16% of r²SCAN+rVV10's value.", "zero_point_term_to_add_eV": {"r²SCAN+rVV10": -0.02}}, {"quantity": "adsorption energy", "definition": "The energy of the adsorbed complex less that of the reactants apart. It's negative where the gas binds, before it reacts. Only places near the reacting sites were searched.", "eV": {"r²SCAN+rVV10": -0.59, "HSE06-D3(BJ)": -0.68, "rev-vdW-DF2": -0.44, "RPBE": 0.03}, "agreement": "The slab's 3 methods with dispersion agree on the sign, and span 0.24 eV, or 41% of r²SCAN+rVV10's value.", "zero_point_term_to_add_eV": {"r²SCAN+rVV10": 0.02}}, {"quantity": "reaction energy, with further reactions", "definition": "The energy of the path's end less that of the reactants apart. It's negative where the step releases energy. The product is the minimum in which this path ends, and may not be the lowest. It isn't that of the equation as written, since other bonds have changed too (in the path's end, Ge11–Sn145 formed).", "eV": null, "withheld_because": ["The path's end isn't the equation's product, since Sn145–Sn12 parted again as it relaxed."]}, {"quantity": "reaction energy to the lowest product found", "definition": "The same equation's energy, to the lowest product of a separate search over sites and conformers, which a learned potential proposed and DFT relaxed. No path to that product was calculated. This case's series take this value. Its route or site, before it relaxed: SnH₃ goes to the Sn atom and H to the Ge atom. In it Ge11 is bonded to H146, Ge23, Ge27 and Sn12; Sn12 is bonded to Ge28, Ge24, Ge11 and Sn145; Sn145 is bonded to H148, H149, H147 and Sn12; H146 is bonded to Ge11.", "eV": {"r²SCAN+rVV10": -1.69, "HSE06-D3(BJ)": -1.79, "rev-vdW-DF2": -1.32, "RPBE": -0.93}, "agreement": "The slab's 3 methods with dispersion agree on the sign, and span 0.47 eV, or 28% of r²SCAN+rVV10's value. RPBE, without dispersion, has the same sign as r²SCAN+rVV10."}], "rate_constants": {"about": "log₁₀ of rates in s⁻¹ over one saddle at one site, by harmonic transition-state theory. Each takes its method's energies, and r²SCAN+rVV10's quantum vibrations of the atoms that the zero-point terms cover, with those under 50 cm⁻¹ raised to that. The spread is that of the methods with dispersion. It isn't the whole error, since tunnelling, other paths, anharmonic motion and the other atoms' entropy are left out. None is given where a barrier is too low for the theory, or from a molecule that the method binds by under 3kT. They haven't been checked against measurements, and aren't rates of growth or etching.", "tables": [{"of": "From the gas over the saddle. It's for a free site and an ideal gas at 1 Torr, and holds while adsorbed molecules mostly desorb again. None is given where they would mostly fill the site.", "rates": [{"celsius": 300, "log10_per_second": {"r²SCAN+rVV10": null, "HSE06-D3(BJ)": null, "rev-vdW-DF2": 4.0, "RPBE": 0.2}}, {"celsius": 400, "log10_per_second": {"r²SCAN+rVV10": null, "HSE06-D3(BJ)": null, "rev-vdW-DF2": 3.8, "RPBE": 0.6}}, {"celsius": 500, "log10_per_second": {"r²SCAN+rVV10": null, "HSE06-D3(BJ)": null, "rev-vdW-DF2": 3.7, "RPBE": 0.9}}]}, {"of": "From the adsorbed complex over the saddle. The molecule can desorb instead, so this doesn't rank gases by how readily they react.", "rates": [{"celsius": 300, "log10_per_second": {"r²SCAN+rVV10": 10.6, "HSE06-D3(BJ)": 10.4, "rev-vdW-DF2": 10.4, "RPBE": null}, "spread_in_decades": 0.2}, {"celsius": 400, "log10_per_second": {"r²SCAN+rVV10": 10.9, "HSE06-D3(BJ)": 10.6, "rev-vdW-DF2": 10.6, "RPBE": null}, "spread_in_decades": 0.3}, {"celsius": 500, "log10_per_second": {"r²SCAN+rVV10": 11.0, "HSE06-D3(BJ)": 10.8, "rev-vdW-DF2": 10.8, "RPBE": null}, "spread_in_decades": 0.2}]}]}, "states": {"about": "All of these are r²SCAN+rVV10's, unless a key names another method. An atom's number is its place in the cell, and a bonded neighbour is any atom within about 1.3 times the sum of the covalent radii, which at a saddle can be a mere contact. Energies count from the surface before the step, with any arriving gas far away. An imaginary wavenumber is from DFT's curvature along a direction that the optimiser's model gave, so its size is a lower limit. Stiff vibrations are the harmonic ones above 1300 cm⁻¹, of the atoms around the reacting bonds alone. Bader's charges are left out where their basins were doubtful, and on a slab with covalent bonds between like atoms, where their signs can mislead. Löwdin's are on another scale, and are too positive by the electrons that their orbitals miss, as their mean shows. A slab's gap and edges are those of the whole thin slab at its k-points, surface states and underside included, so they aren't the material's own. Those points omit Γ, so they can overstate even the slab's gap, and serve only to compare states. Where a molecule has no bound empty level, its LUMO is a state of its box. The dipole is the whole cell's, and is positive where its positive end is on top.", "in_order": [{"state": "the surface before the step", "is": "a minimum", "bonded_neighbours_Å": {"Ge11": "Ge27 2.43, Ge23 2.43, Sn12 2.74", "Sn12": "Ge24 2.72, Ge28 2.72, Ge11 2.74"}, "loewdin_charges_e": {"Ge11": 0.14, "Sn12": 0.09, "mean of all atoms": 0.03}, "gap_eV": {"r²SCAN+rVV10": 0.74, "HSE06-D3(BJ)": 1.09}, "band_edges_from_the_vacuum_eV": {"r²SCAN+rVV10": {"highest_filled": -5.12, "lowest_empty": -4.38}, "HSE06-D3(BJ)": {"highest_filled": -5.21, "lowest_empty": -4.12}}, "dipole_e_Å": -0.07}, {"state": "the arriving gas", "is": "a molecule of SnH₄", "lengths_Å": {"Sn145–H146": 1.7}, "stiff_vibrations_per_cm": [1944, 1950, 1950, 1950], "bonded_neighbours_Å": {"Sn145": "H146 1.70, H148 1.70, H149 1.71, H147 1.71", "H146": "Sn145 1.70"}, "loewdin_charges_e": {"Sn145": 0.6, "H146": -0.1, "mean of all atoms": 0.04}, "homo_lumo_gap_eV": {"r²SCAN+rVV10": 7.91, "HSE06-D3(BJ)": 8.1}}, {"state": "the adsorbed complex", "is": "a minimum off the path, the lowest that was found with the gas whole, which may lie at another site", "energy_eV": -0.59, "lengths_Å": {"Sn145–H146": 1.8, "H146–Ge11": 1.82, "Sn145–Ge11": 3.44}, "stiff_vibrations_per_cm": [1624, 1944, 1968, 1976], "bonded_neighbours_Å": {"Ge11": "H146 1.82, Ge23 2.46, Ge27 2.46, Sn12 2.77", "Sn145": "H148 1.70, H147 1.70, H149 1.70, H146 1.80", "H146": "Sn145 1.80, Ge11 1.82"}, "loewdin_charges_e": {"Ge11": 0.09, "Sn145": 0.73, "H146": -0.1, "mean of all atoms": 0.03}, "gap_eV": {"r²SCAN+rVV10": 0.73, "HSE06-D3(BJ)": 1.08}, "dipole_e_Å": 0.31}, {"state": "the path's start", "is": "a minimum", "energy_eV": -0.56, "lengths_Å": {"Sn145–Sn12": 4.1, "H146–Ge11": 1.82, "Sn145–H146": 1.81}}, {"state": "the saddle", "is": "a saddle", "energy_eV": -0.4, "lengths_Å": {"Sn145–Sn12": 3.52, "H146–Ge11": 1.62, "Sn145–H146": 2.15}, "angles_deg": {"H146–Sn145–Sn12": 86, "Sn145–H146–Ge11": 97}, "imaginary_wavenumber_per_cm": 129, "stiff_vibrations_per_cm": [1680, 1905, 1914, 1947], "bonded_neighbours_Å": {"Ge11": "H146 1.62, Ge23 2.46, Ge27 2.50, Sn145 2.84, Sn12 2.92", "Sn12": "Ge28 2.72, Ge24 2.74, Ge11 2.92", "Sn145": "H147 1.70, H149 1.71, H148 1.71, H146 2.15, Ge11 2.84", "H146": "Ge11 1.62, Sn145 2.15"}, "loewdin_charges_e": {"Ge11": -0.07, "Sn12": 0.12, "Sn145": 0.67, "H146": 0.0, "mean of all atoms": 0.03}, "gap_eV": {"r²SCAN+rVV10": 0.75, "HSE06-D3(BJ)": 1.1}, "dipole_e_Å": 0.22}, {"state": "the path's end", "is": "a minimum", "lengths_Å": {"Sn145–Sn12": 3.75, "H146–Ge11": 1.56, "Sn145–H146": 3.28}, "stiff_vibrations_per_cm": [1890, 1896, 1907, 1912], "bonded_neighbours_Å": {"Ge11": "H146 1.56, Ge27 2.47, Ge23 2.47, Sn145 2.62", "Sn12": "Ge24 2.67, Ge28 2.67", "Sn145": "H149 1.71, H147 1.71, H148 1.72, Ge11 2.62", "H146": "Ge11 1.56"}, "loewdin_charges_e": {"Ge11": -0.06, "Sn12": 0.32, "Sn145": 0.49, "H146": -0.04, "mean of all atoms": 0.03}, "gap_eV": {"r²SCAN+rVV10": 0.73, "HSE06-D3(BJ)": 1.09}, "dipole_e_Å": -0.03, "other_bonds_since_the_reactants": "Ge11–Sn145 formed, and Ge11–Sn12 parted"}]}, "structures": {"about": "Positions in Å of the reacting groups and the atoms that hold them, with the vacuum along +z. The slab is periodic in its plane, so two bonded atoms may be printed a cell apart. The minima and saddles are r²SCAN+rVV10's.", "the path's start": "Ge11 8.79 8.00 15.08; Sn12 11.42 8.00 16.00; Ge23 8.09 5.86 14.09; Ge24 11.91 6.09 14.13; Ge27 8.09 10.14 14.09; Ge28 11.91 9.92 14.13; Sn145 8.02 7.93 18.29; H146 7.67 8.00 16.52; H147 8.84 9.37 18.67; H148 6.44 7.86 18.92; H149 8.92 6.52 18.56", "the saddle": "Ge11 8.59 7.97 15.18; Sn12 11.40 8.05 15.98; Ge23 8.09 5.84 14.07; Ge24 11.88 6.10 14.13; Ge27 8.12 10.17 14.09; Ge28 11.90 9.95 14.10; Sn145 8.55 7.43 17.97; H146 7.40 8.08 16.28; H147 8.83 8.94 18.71; H148 7.04 6.76 18.42; H149 9.80 6.30 18.25", "the path's end": "Ge11 7.66 8.00 15.39; Sn12 11.07 8.00 15.63; Ge23 8.05 5.90 14.15; Ge24 11.97 6.02 14.09; Ge27 8.05 10.11 14.15; Ge28 11.97 9.98 14.10; Sn145 8.13 8.01 17.97; H146 6.10 8.00 15.39; H147 9.03 9.39 18.43; H148 6.62 8.04 18.78; H149 8.99 6.61 18.45"}, "notes_on_the_results": {"doubts": ["At the path's end both halves lie nearest to Ge11, for the atoms' sizes. So one hasn't wholly moved to its own site, and the way on to there wasn't calculated.", "By the path's end, Ge11–Sn145 formed too. The equation doesn't show that, and the energies include it."]}, "run_times": ["relaxations with the learned potential PET-MAD and D3(BJ) (144 atoms): 32 s on 8 vCPUs (AMD EPYC).", "r²SCAN+rVV10 relaxation in our DFT code, with the learned potential PET-MAD choosing the steps, 5 runs (144 to 149 atoms): 85 to 446 s each on 16 vCPUs (AMD EPYC, Intel Xeon).", "r²SCAN+rVV10 single point in our DFT code, with a search for lower electronic states, 8 runs (144 to 149 atoms): 162 to 719 s each on 16 vCPUs (AMD EPYC, Intel Xeon 6975P-C).", "search for the step's paths with the learned potential PET-MAD and D3(BJ), 2 runs (149 to 163 atoms): 1,884 to 5,504 s each on 16 vCPUs (AMD EPYC).", "r²SCAN+rVV10 relaxation of a molecule in our DFT code, with the learned potential PET-MAD choosing the steps (5 atoms): 16 s on 8 vCPUs (AMD EPYC).", "r²SCAN+rVV10 single point of a molecule in our DFT code, with a search for lower electronic states (5 atoms): 17 s on 8 vCPUs (AMD EPYC).", "r²SCAN+rVV10 search for saddles and their ends in our DFT code, with the learned potential PET-MAD choosing the steps (149 atoms): 6,325 s on 16 vCPUs (Intel Xeon).", "rev-vdW-DF2 single point of a molecule in our DFT code, with a search for lower electronic states (5 atoms): 12 s on 8 vCPUs (AMD EPYC).", "RPBE single point of a molecule in our DFT code, with a search for lower electronic states (5 atoms): 8 s on 8 vCPUs (AMD EPYC).", "HSE06-D3(BJ) single point of a molecule in our DFT code, with a search for lower electronic states (5 atoms): 15 s on 8 vCPUs (AMD EPYC).", "rev-vdW-DF2 single point in our DFT code, with a search for lower electronic states, 2 runs (144 to 149 atoms): 171 to 181 s each on 16 vCPUs (AMD EPYC, Intel Xeon).", "RPBE single point in our DFT code, with a search for lower electronic states, 2 runs (144 to 149 atoms): 243 to 691 s each on 16 vCPUs (AMD EPYC, Intel Xeon).", "HSE06-D3(BJ) single point in our DFT code, with a search for lower electronic states (144 atoms): 32 s on one H200.", "rev-vdW-DF2 single points on 3 structures in our DFT code, with a search for lower electronic states (149 atoms): 547 s on 16 vCPUs (AMD EPYC).", "RPBE single points on 3 structures in our DFT code, with a search for lower electronic states (149 atoms): 1,233 s on 16 vCPUs (Intel Xeon).", "HSE06-D3(BJ) single points on 3 structures in our DFT code, with a search for lower electronic states (149 atoms): 122 s on one H100.", "r²SCAN+rVV10 force constants by finite differences in our DFT code, 4 runs (144 to 149 atoms): 1,208 to 2,290 s each on 16 vCPUs (AMD EPYC, Intel Xeon).", "r²SCAN+rVV10 force constants by finite differences in our DFT code (5 atoms): 55 s on 8 vCPUs (AMD EPYC).", "search for the lowest product with the learned potential PET-MAD and D3(BJ) (149 atoms): 447 s on 16 vCPUs (AMD EPYC).", "HSE06-D3(BJ) single point in our DFT code, with a search for lower electronic states (149 atoms): 38 s on one H100."]}